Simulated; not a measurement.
{"formula": "BaPu(PO4)2", "space_group": "C2/m", "property": "relaxed structure and formation energy", "method": {"name": "r²SCAN", "program": "dft", "known_error": "On compounds of Pa to Cm in our tests, with or without rVV10, it missed over 50 measured formation enthalpies by 0.07 to 0.08 eV per atom and 147 volumes by 2.2% on average."}, "notes": ["A learned potential took the relaxation's first steps, and DFT finished it. No distortion of lower symmetry was looked for, except any that an order of spins or orbitals brings, so the crystal may be unstable against one.", "The values with spin–orbit coupling rest on a further run, with no atom moved and the spins started along c. All the others leave it out. With Pa to Cm we haven't tested the coupling's effect on the formation energy against measurement, and it can differ much between functionals and between programs.", "The hull is built from a list of measured and predicted phases of these elements, in the same method. Most of those were relaxed by a learned potential and then loosely by DFT, which in a few left the potential's cell as it was.", "In our tests the cohesive energies of Th to Cm missed by up to 1 eV per atom.", "The density takes Pu's mass number as 244.", "A label such as O1 counts that element's sites, in the structure's order.", "A partly filled 5f shell has several states in r²SCAN, and a calculation can end in one that is up to 0.1 eV per atom above the lowest, with another gap and another ranking of the magnetic orders.", "The moments on plutonium are the spins alone, without the orbital moment, which opposes the spin and is usually as large or larger. The real moments on plutonium, and their order, may be quite different, or they may vanish.", "Plutonium has no stable isotope, so this crystal is radioactive.", "r²SCAN can choose the wrong magnetic order, or give one to a crystal that really has none."], "caution": "Some of these results are doubtful; see the notes after them.", "structure": {"cell": {"a": 8.258, "b": 5.372, "c": 8.309, "beta": 93.28}, "sites": [["Ba", "2a", 0, 0, 0], ["Pu", "2c", 0, 0, 0.5], ["P", "4i", 0.3813, 0, 0.729], ["O", "4i", 0.2579, 0, 0.5816], ["O", "4i", 0.3108, 0, 0.8927], ["O", "8j", 0.0122, 0.2644, 0.289]], "relaxed_in": "r²SCAN", "before_relaxation": {"source": "a calculated one from the Open Quantum Materials Database", "space_group": "C2/m", "cell": {"a": 8.471, "b": 5.439, "c": 8.148, "beta": 93.16}, "sites": [["Ba", "2a", 0, 0, 0], ["Pu", "2c", 0, 0, 0.5], ["P", "4i", 0.373, 0, 0.7308], ["O", "4i", 0.2521, 0, 0.5806], ["O", "4i", 0.3061, 0, 0.8998], ["O", "8j", 0.0217, 0.2666, 0.2897]]}}, "values": {"formation_energy_eV_per_atom": -2.99, "energy_above_hull_meV_per_atom": 54, "cohesive_energy_eV_per_atom": 5.89, "band_gap_eV": 1.23, "gap_is_direct": false, "least_direct_gap_eV": 1.27, "density_g_per_cm3": 5.16, "volume_Å3_per_atom": 15.33, "magnetic_order": "ferromagnetic", "kind_of_order_is_decided_in_this_method": false, "net_moment_μB_per_formula_unit": 4.0, "formation_energy_with_spin_orbit_eV_per_atom": -3.003, "band_gap_with_spin_orbit_eV": 1.27, "dimensions_of_bonding": 3, "is_polar": false, "nearest_neighbours_Å": {"P–O": 1.51, "Pu–O": 2.2, "Ba–O": 2.77}, "neighbours": {"Ba": "10 O (2 at 2.77, 4 at 2.79 and 4 at 3.21 Å)", "Pu": "6 O (2 at 2.20 and 4 at 2.26 Å) [PuO₆ octahedron, angles 78 to 102°]", "P": "4 O (1 at 1.51 and 3 at 1.55 Å)", "O1": "1 P at 1.55 Å and 1 Pu at 2.20 Å", "O2": "1 P at 1.51 Å and 3 Ba (1 at 2.77 and 2 at 3.21 Å)", "O3": "1 P at 1.55 Å, 1 Pu at 2.26 Å and 1 Ba at 2.79 Å"}, "lowest_mixture_of_other_formulas": [{"formula": "Pu2O(PO4)2", "space_group": "Cmce", "share_of_atoms": 0.542, "formation_energy_eV_per_atom": -2.954, "structure_is_by_analogy": true}, {"formula": "Ba2P2O7", "space_group": "Pnma", "share_of_atoms": 0.458, "formation_energy_eV_per_atom": -3.018, "structure_is_from": "the Materials Project"}], "energy_above_that_mixture_meV_per_atom": -6}, "notes_on_the_results": {"notes": ["Through its 10 O, Ba shares edges with 6 Ba, 2 Pu and 4 P, and corners with 2 P. Through its 6 O, Pu shares edges with 2 Ba, and corners with 6 P. Through its 4 O, P shares edges with 2 Ba, and corners with 1 Ba and 3 Pu.", "The formation energy is relative to bcc Ba, distorted δ-Pu (not its usual form, antiferromagnetic in r²SCAN, unlike the real metal), black P (measured enthalpies usually start from red P or else from white P, which lies higher) and O₂ molecules.", "The crystal lies 54 meV per atom above another structure of this formula, one built by analogy with a form of BaNpP₂O₈, in space group C2/c. That structure has a formation energy of −3.044 eV per atom and 13.0 Å³ per atom, and is listed with 24 atoms in its primitive cell. On its own mesh of k-points, that structure's gap is 1.7 eV in r²SCAN (a full calculation may find another magnetic order, and a gap that differs by about 1 eV).", "The magnetic order is undecided, since the lowest states are too close to rank with confidence.", "The band gap is indirect, from the zone-boundary point k = (0.5, 0.5, 0) to the zone-boundary point k = (1, 0, 0). Both edges of the gap belong to the majority spin. The least direct gap within one spin lies at the zone-boundary point k = (0.5, 0.5, 0). r²SCAN puts the filled 5f levels of plutonium too high and the empty ones too low, so the real gap may be much wider than r²SCAN's, as it was by 1.5 to 2 eV in our tests of three dioxides. Here k is in the reciprocal axes of the conventional cell."]}, "run_times": {"relaxation_and_ground_state": ["The learned potential PET-OMat, first guess at the structure, which DFT may not use (12 atoms): 16 s on 4 vCPUs (AMD EPYC).", "r²SCAN single point, 8 runs (spin-polarised): from 26 s (12 atoms, 60 k-points, light settings) to 50 s (24 atoms, 24 k-points, light settings) on 4 vCPUs (Intel Xeon), summing to 5.4 min.", "r²SCAN single point, 6 runs (spin-polarised): from 18 s (12 atoms, 243 k-points) to 1.8 min (24 atoms, 120 k-points) on 16 vCPUs, summing to 4.6 min.", "r²SCAN relaxation (12 atoms, 48 k-points, spin-polarised, 11 steps): 71 s on 16 vCPUs (Intel Xeon).", "r²SCAN single point with band energies, 2 runs (12 atoms, 240 k-points, spin-polarised): 18 s (bands at 21 k-points) and 48 s (bands at 102 k-points) on 16 vCPUs.", "r²SCAN single point with band energies (12 atoms, 32 k-points, bands at 14 k-points, spin-polarised): 31 s on 4 vCPUs (Intel Xeon).", "r²SCAN+SOC single point with band energies (12 atoms, 32 k-points, bands at 14 k-points): 21 s on 16 vCPUs (AMD EPYC).", "Together these used 2.3 vCPU-hours."]}}